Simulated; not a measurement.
{"material": "SrHfO₃/LaScO₃ on LaGa₀.₅In₀.₅O₃(001)", "family": "junctions of perovskite oxides", "design": {"substrate": "LaGa0.5In0.5O3", "face": "001", "first": "SrHfO3", "second": "LaScO3"}, "junction": "SrHfO₃/LaScO₃ on LaGa₀.₅In₀.₅O₃(001)", "structure": "perovskite", "substrate": "LaGa₀.₅In₀.₅O₃", "face": "(001)", "method": {"program": "dft", "version": "0.2.0 for most permittivities and relaxations of superlattices", "settings": "PAW at 520 eV. Each layer is relaxed in r²SCAN as a strained bulk crystal. Its band edges are those of a dielectric-dependent hybrid, which is PBE0 with its share of exact exchange set once to the inverse of the layer's electronic permittivity in r²SCAN. r²SCAN adds the shifts from a finer k-mesh and from spin–orbit coupling. The potentials at the atoms of an r²SCAN superlattice line up the two layers, whose middles are held while the interfaces relax, and the barriers are the mean of its two interfaces'."}, "check_against_measurements": {"summary": "The barrier for holes was compared with five measured junctions (Schafranek et al., 2011; Treske et al., 2015; Baniecki et al., 2017; Kim et al., 2019; Hoffmann et al., 2026), which are too few for a verdict. Two of the five are photoemission values that their authors think 0.3 and 0.4 eV too small, and two more junctions were left out since laboratories disagree. Its mean error was 0.58 eV in a value, more than the measured values' mean size of 0.34 eV, and 0.43 eV in a change between two junctions, which beats predicting no change (0.73 eV) only through one of the five. Two barriers calculated as 1.1 eV were measured as 0.16 and 0.30 eV, and one calculated as −0.54 eV as 0.15 eV. HSE06, which hadn't been chosen beforehand, did better on the same five, with 0.37 eV in a value and 0.16 eV in a change. The barrier for electrons did worse than predicting no change, with a mean error of 1.2 eV on six junctions, whose values were derived from valence offsets and gaps, or from tunnelling fits that their authors call underestimates (Kim et al., 2017 and 2019; Cho et al., 2021). Alloys and the gaps are unchecked.", "properties": {"barrier for holes": {"bar": "missed, with too few cases, an error in a change of 0.43 eV, against a bar of 0.35 and 0.73 for predicting no change, and an error in a value of 0.58 eV, against a bar of 0.17", "least_change_taken_as_resolved": "0.75 eV"}}, "failed": {"barrier for electrons": "an error in a change of 0.83 eV, against a bar of 0.13 and 0.27 for predicting no change"}}, "warnings": "An alloy is one small ordered cell, the interfaces are undoped, and the atoms don't vibrate. Whether a layer could be grown, or would relax its strain, separate or take another structure, is untested. Each bulk layer keeps a centre of inversion, so a ferroelectric is calculated unpolarised. The superlattice's free planes can polarise. In five junctions with a titanate, barring their moves in the plane changed the r²SCAN line-up by up to 0.05 eV. Relaxed in the DFT code's r²SCAN, eleven alloys' lattice constants lay from 0.1% below to 0.8% above the interpolated ones, so an alloy's strains can be out by that much. Two B cations in equal amounts are in rock-salt order, whose gap may be far from a random alloy's. The layers share an AO plane at one interface and a BO₂ plane at the other, and the barriers are the mean of the two. Those planes leave no charge even where the cations' valences differ, so any electron gas is left out.", "definitions": "The barrier for electrons is the second layer's conduction edge less the first's, and that for holes is the first's valence edge less the second's. Of the four methods, the last is the result, and the only one that the check against measurements speaks of. The substrate only sets the lattice in the plane. Strain is positive under tension, against a lattice that in an alloy is interpolated linearly between calculated ones.", "barriers_from_the_first_layer_into_the_second_eV": {"r²SCAN": {"electrons": 0.122, "holes": -0.291}, "HSE06": {"electrons": 0.435, "holes": -0.351}, "dielectric-dependent hybrid": {"electrons": 0.296, "holes": -0.517}, "that hybrid with spin–orbit coupling": {"electrons": 0.364, "holes": -0.481}}, "calculated_alignment": "staggered (type II)", "layers": [{"material": "SrHfO₃", "is_an_ordered_model_of_an_alloy": false, "strains_along_the_cell_vectors_in_the_plane_percent": [-1.83, -1.83], "principal_strains_in_the_plane_percent": [-1.83, -1.83], "strain_along_the_growth_percent": 1.27, "mean_bonds_A": {"Hf–O": 2.07}, "mean_B_O_B_angles_degrees": {"in the plane": 154.9, "across the plane": 160.9}, "electronic_permittivity_r2scan": 4.09, "share_of_exact_exchange": 0.244, "orbitals_of_the_edges_r2scan": {"valence": {"O 2p": 0.977, "Hf 5p": 0.01, "Hf 4f": 0.01}, "conduction": {"O 2p": 0.024, "Hf 5d": 0.975}}, "gap_eV": {"r²SCAN": 4.634, "HSE06": 5.719, "dielectric-dependent hybrid": 6.409, "that hybrid with spin–orbit coupling": 6.304}, "structure_before_relaxing_A": {"symbols": ["O", "O", "O", "O", "O", "O", "O", "O", "O", "O", "O", "O", "Hf", "Hf", "Hf", "Hf", "Sr", "Sr", "Sr", "Sr"], "cell": [[5.674, 0.0, 0.0], [0.0, 5.674, 0.0], [0.0, 0.0, 8.265283]], "positions": [[1.27665, 1.56035, -0.206636], [4.11365, 1.27665, 0.206636], [1.56035, 4.39735, -0.206636], [4.39735, 4.11365, 0.206636], [0.283695, 0.0, 2.066321], [2.553305, 2.837, 2.066321], [1.27665, 1.56035, 4.339278], [4.11365, 1.27665, 3.926006], [1.56035, 4.39735, 4.339278], [4.39735, 4.11365, 3.926006], [-0.283695, 0.0, 6.198962], [3.120695, 2.837, 6.198962], [0.0, 0.0, 0.0], [2.837, 2.837, 0.0], [0.0, 0.0, 4.132642], [2.837, 2.837, 4.132642], [2.837, 0.0, 2.066321], [0.0, 2.837, 2.066321], [2.837, 0.0, 6.198962], [0.0, 2.837, 6.198962]]}, "structure_after_relaxing_A": {"symbols": ["O", "O", "O", "O", "O", "O", "O", "O", "O", "O", "O", "O", "Hf", "Hf", "Hf", "Hf", "Sr", "Sr", "Sr", "Sr"], "cell": [[5.674, 0.0, 0.0], [0.0, 5.674, 0.0], [0.0, 0.0, 8.27806]], "positions": [[1.163398, 1.673772, 8.01635], [4.000398, 1.163228, 0.26171], [1.673602, 4.510772, 8.01635], [4.510602, 4.000228, 0.26171], [0.340599, 0.075972, 2.069515], [2.496401, 2.912972, 2.069515], [1.163398, 1.673772, 4.40074], [4.000398, 1.163228, 3.87732], [1.673602, 4.510772, 4.40074], [4.510602, 4.000228, 3.87732], [5.333401, -0.075972, 6.208545], [3.177599, 2.761028, 6.208545], [0.0, -0.0, -0.0], [2.837, 2.837, -0.0], [0.0, 0.0, 4.13903], [2.837, 2.837, 4.13903], [2.856806, -0.148199, 2.069515], [-0.019806, 2.688801, 2.069515], [2.817194, 0.148199, 6.208545], [0.019806, 2.985199, 6.208545]]}}, {"material": "LaScO₃", "is_an_ordered_model_of_an_alloy": false, "strains_along_the_cell_vectors_in_the_plane_percent": [-1.03, -1.03], "principal_strains_in_the_plane_percent": [-1.03, -1.03], "strain_along_the_growth_percent": 0.76, "mean_bonds_A": {"Sc–O": 2.095}, "mean_B_O_B_angles_degrees": {"in the plane": 148.9, "across the plane": 148.9}, "electronic_permittivity_r2scan": 4.64, "share_of_exact_exchange": 0.215, "orbitals_of_the_edges_r2scan": {"valence": {"O 2p": 0.959, "La 5p": 0.011, "La 5d": 0.019, "La 4f": 0.006}, "conduction": {"O 2p": 0.024, "Sc 3d": 0.631, "La 5d": 0.104, "La 4f": 0.24}}, "gap_eV": {"r²SCAN": 4.466, "HSE06": 5.802, "dielectric-dependent hybrid": 6.188, "that hybrid with spin–orbit coupling": 6.187}, "structure_before_relaxing_A": {"symbols": ["O", "O", "O", "O", "O", "O", "O", "O", "O", "O", "O", "O", "Sc", "Sc", "Sc", "Sc", "La", "La", "La", "La"], "cell": [[5.674, 0.0, 0.0], [0.0, 5.674, 0.0], [0.0, 0.0, 8.157475]], "positions": [[1.27665, 1.56035, -0.203954], [4.11365, 1.27665, 0.203954], [1.56035, 4.39735, -0.203954], [4.39735, 4.11365, 0.203954], [0.283676, 0.0, 2.039369], [2.553324, 2.837, 2.039369], [1.27665, 1.56035, 4.282692], [4.11365, 1.27665, 3.874783], [1.56035, 4.39735, 4.282692], [4.39735, 4.11365, 3.874783], [-0.283676, 0.0, 6.118106], [3.120676, 2.837, 6.118106], [0.0, 0.0, 0.0], [2.837, 2.837, 0.0], [0.0, 0.0, 4.078737], [2.837, 2.837, 4.078737], [2.837, 0.0, 2.039369], [0.0, 2.837, 2.039369], [2.837, 0.0, 6.118106], [0.0, 2.837, 6.118106]]}, "structure_after_relaxing_A": {"symbols": ["O", "O", "O", "O", "O", "O", "O", "O", "O", "O", "O", "O", "Sc", "Sc", "Sc", "Sc", "La", "La", "La", "La"], "cell": [[5.674, 0.0, 0.0], [0.0, 5.674, 0.0], [0.0, 0.0, 8.16829]], "positions": [[1.164751, 1.676998, 7.743266], [4.001751, 1.160002, 0.425024], [1.672249, 4.513998, 7.743266], [4.509249, 3.997002, 0.425024], [0.5449, 0.159904, 2.042072], [2.2921, 2.996904, 2.042072], [1.164751, 1.676998, 4.509169], [4.001751, 1.160002, 3.659121], [1.672249, 4.513998, 4.509169], [4.509249, 3.997002, 3.659121], [5.1291, -0.159904, 6.126217], [3.3819, 2.677096, 6.126217], [0.0, -0.0, 0.0], [2.837, 2.837, 0.0], [0.0, 0.0, 4.084145], [2.837, 2.837, 4.084145], [2.894999, -0.220911, 2.042072], [-0.057999, 2.616089, 2.042072], [2.779001, 0.220911, 6.126217], [0.057999, 3.057911, 6.126217]]}}], "superlattice": {"thicknesses_A": {"LaScO₃": 22.5, "SrHfO₃": 26.9}, "atoms_held": [1, 3, 6, 8, 11, 14, 17, 20, 23, 26, 29, 31, 34, 36, 39, 42, 45, 48, 51, 53, 56, 59, 63, 66, 70, 73, 76, 79, 82, 85, 89, 92, 95, 98, 102, 105, 108, 111, 115, 118], "structure_before_relaxing_A": {"symbols": ["O", "O", "O", "O", "O", "O", "O", "O", "O", "O", "O", "O", "O", "O", "O", "O", "O", "O", "O", "O", "O", "O", "O", "O", "O", "O", "O", "O", "O", "O", "O", "O", "O", "Sc", "Sc", "Sc", "Sc", "Sc", "Sc", "Sc", "Sc", "Sc", "Sc", "Sc", "La", "La", "La", "La", "La", "La", "La", "La", "La", "La", "La", "O", "O", "O", "O", "O", "O", "O", "O", "O", "O", "O", "O", "O", "O", "O", "O", "O", "O", "O", "O", "O", "O", "O", "O", "O", "O", "O", "O", "O", "O", "O", "O", "O", "O", "O", "O", "O", "O", "O", "Hf", "Hf", "Hf", "Hf", "Hf", "Hf", "Hf", "Hf", "Hf", "Hf", "Hf", "Hf", "Hf", "Sr", "Sr", "Sr", "Sr", "Sr", "Sr", "Sr", "Sr", "Sr", "Sr", "Sr", "Sr", "Sr"], "cell": [[5.674, 0.0, 0.0], [0.0, 5.674, 0.0], [0.0, 0.0, 49.366492]], "positions": [[1.164751, 1.676998, 48.941469], [1.164751, 1.676998, 7.743266], [1.164751, 1.676998, 15.911556], [4.001751, 1.160002, 8.593314], [4.001751, 1.160002, 16.761604], [1.672249, 4.513998, 48.941469], [1.672249, 4.513998, 7.743266], [1.672249, 4.513998, 15.911556], [4.509249, 3.997002, 8.593314], [4.509249, 3.997002, 16.761604], [0.5449, 0.159904, 2.042072], [0.5449, 0.159904, 10.210362], [0.5449, 0.159904, 18.378652], [2.2921, 2.996904, 2.042072], [2.2921, 2.996904, 10.210362], [2.2921, 2.996904, 18.378652], [1.164751, 1.676998, 4.509169], [1.164751, 1.676998, 12.677459], [1.164751, 1.676998, 20.845749], [4.001751, 1.160002, 3.659121], [4.001751, 1.160002, 11.827411], [4.001751, 1.160002, 19.995701], [1.672249, 4.513998, 4.509169], [1.672249, 4.513998, 12.677459], [1.672249, 4.513998, 20.845749], [4.509249, 3.997002, 3.659121], [4.509249, 3.997002, 11.827411], [4.509249, 3.997002, 19.995701], [5.1291, 5.514096, 6.126217], [5.1291, 5.514096, 14.294507], [3.3819, 2.677096, 6.126217], [3.3819, 2.677096, 14.294507], [3.3819, 2.677096, 22.462797], [0.0, 0.0, 0.0], [0.0, 0.0, 8.16829], [0.0, 0.0, 16.33658], [2.837, 2.837, 8.16829], [2.837, 2.837, 16.33658], [0.0, 0.0, 4.084145], [0.0, 0.0, 12.252435], [0.0, 0.0, 20.420725], [2.837, 2.837, 4.084145], [2.837, 2.837, 12.252435], [2.837, 2.837, 20.420725], [2.894999, 5.453089, 2.042072], [2.894999, 5.453089, 10.210362], [2.894999, 5.453089, 18.378652], [5.616001, 2.616089, 2.042072], [5.616001, 2.616089, 10.210362], [5.616001, 2.616089, 18.378652], [2.779001, 0.220911, 6.126217], [2.779001, 0.220911, 14.294507], [0.057999, 3.057911, 6.126217], [0.057999, 3.057911, 14.294507], [0.057999, 3.057911, 22.462797], [1.163398, 1.673772, 24.270602], [1.163398, 1.673772, 32.548662], [1.163398, 1.673772, 40.826722], [4.000398, 1.163228, 24.794022], [4.000398, 1.163228, 33.072083], [4.000398, 1.163228, 41.350143], [4.000398, 1.163228, 0.26171], [1.673602, 4.510772, 24.270602], [1.673602, 4.510772, 32.548662], [1.673602, 4.510772, 40.826722], [4.510602, 4.000228, 24.794022], [4.510602, 4.000228, 33.072083], [4.510602, 4.000228, 41.350143], [4.510602, 4.000228, 0.26171], [0.340599, 0.075972, 26.601828], [0.340599, 0.075972, 34.879888], [0.340599, 0.075972, 43.157948], [2.496401, 2.912972, 26.601828], [2.496401, 2.912972, 34.879888], [2.496401, 2.912972, 43.157948], [1.163398, 1.673772, 28.933053], [1.163398, 1.673772, 37.211112], [1.163398, 1.673772, 45.489173], [4.000398, 1.163228, 28.409632], [4.000398, 1.163228, 36.687692], [4.000398, 1.163228, 44.965753], [1.673602, 4.510772, 28.933053], [1.673602, 4.510772, 37.211112], [1.673602, 4.510772, 45.489173], [4.510602, 4.000228, 28.409632], [4.510602, 4.000228, 36.687692], [4.510602, 4.000228, 44.965753], [5.333401, 5.598028, 22.462798], [5.333401, 5.598028, 30.740858], [5.333401, 5.598028, 39.018918], [5.333401, 5.598028, 47.296978], [3.177599, 2.761028, 30.740858], [3.177599, 2.761028, 39.018918], [3.177599, 2.761028, 47.296978], [0.0, 0.0, 24.532313], [0.0, 0.0, 32.810372], [0.0, 0.0, 41.088432], [2.837, 2.837, 24.532313], [2.837, 2.837, 32.810372], [2.837, 2.837, 41.088432], [2.837, 2.837, 0.0], [0.0, 0.0, 28.671343], [0.0, 0.0, 36.949403], [0.0, 0.0, 45.227463], [2.837, 2.837, 28.671343], [2.837, 2.837, 36.949403], [2.837, 2.837, 45.227463], [2.856806, 5.525801, 26.601828], [2.856806, 5.525801, 34.879888], [2.856806, 5.525801, 43.157948], [5.654194, 2.688801, 26.601828], [5.654194, 2.688801, 34.879888], [5.654194, 2.688801, 43.157948], [2.817194, 0.148199, 22.462798], [2.817194, 0.148199, 30.740858], [2.817194, 0.148199, 39.018918], [2.817194, 0.148199, 47.296978], [0.019806, 2.985199, 30.740858], [0.019806, 2.985199, 39.018918], [0.019806, 2.985199, 47.296978]]}, "structure_after_relaxing_A": {"symbols": ["O", "O", "O", "O", "O", "O", "O", "O", "O", "O", "O", "O", "O", "O", "O", "O", "O", "O", "O", "O", "O", "O", "O", "O", "O", "O", "O", "O", "O", "O", "O", "O", "O", "Sc", "Sc", "Sc", "Sc", "Sc", "Sc", "Sc", "Sc", "Sc", "Sc", "Sc", "La", "La", "La", "La", "La", "La", "La", "La", "La", "La", "La", "O", "O", "O", "O", "O", "O", "O", "O", "O", "O", "O", "O", "O", "O", "O", "O", "O", "O", "O", "O", "O", "O", "O", "O", "O", "O", "O", "O", "O", "O", "O", "O", "O", "O", "O", "O", "O", "O", "O", "Hf", "Hf", "Hf", "Hf", "Hf", "Hf", "Hf", "Hf", "Hf", "Hf", "Hf", "Hf", "Hf", "Sr", "Sr", "Sr", "Sr", "Sr", "Sr", "Sr", "Sr", "Sr", "Sr", "Sr", "Sr", "Sr"], "cell": [[5.674, 0.0, 0.0], [0.0, 5.674, 0.0], [0.0, 0.0, 49.366492]], "positions": [[1.144309, 1.720229, 49.097242], [1.164751, 1.676998, 7.743266], [1.162195, 1.676738, 15.908162], [4.001751, 1.160002, 8.593314], [3.995999, 1.154162, 16.761779], [1.719784, 4.548094, 49.100959], [1.672249, 4.513998, 7.743266], [1.671407, 4.513746, 15.911231], [4.509249, 3.997002, 8.593314], [4.508902, 3.995685, 16.769817], [0.520534, 0.1581, 2.054655], [0.5449, 0.159904, 10.210362], [0.535569, 0.159165, 18.375743], [2.331583, 2.973844, 2.03587], [2.2921, 2.996904, 10.210362], [2.301192, 2.983097, 18.371642], [1.164084, 1.684915, 4.500298], [1.164751, 1.676998, 12.677459], [1.121443, 1.69521, 20.798593], [3.999705, 1.163919, 3.666533], [4.001751, 1.160002, 11.827411], [3.997571, 1.161781, 20.003165], [1.680474, 4.521024, 4.494139], [1.672249, 4.513998, 12.677459], [1.605145, 4.45095, 20.784504], [4.51255, 3.994884, 3.665618], [4.509249, 3.997002, 11.827411], [4.491987, 3.990827, 20.048087], [5.129979, 5.513328, 6.127539], [5.1291, 5.514096, 14.294507], [3.381788, 2.678954, 6.127462], [3.3819, 2.677096, 14.294507], [3.326905, 2.742506, 22.505861], [0.020959, -0.000585, -0.036798], [0.0, 0.0, 8.16829], [-0.003581, 0.000947, 16.337245], [2.837, 2.837, 8.16829], [2.837094, 2.834816, 16.337539], [-0.005532, 5.1e-05, 4.082274], [0.0, 0.0, 12.252435], [0.007247, -0.001047, 20.412662], [2.848502, 2.842011, 4.097292], [2.837, 2.837, 12.252435], [2.80937, 2.823673, 20.411506], [2.872084, 5.47524, 2.045788], [2.894999, 5.453089, 10.210362], [2.888237, 5.452094, 18.386759], [5.624693, 2.609907, 2.042408], [5.616001, 2.616089, 10.210362], [5.614207, 2.620607, 18.393827], [2.779567, 0.220797, 6.127717], [2.779001, 0.220911, 14.294507], [0.060459, 3.058586, 6.12669], [0.057999, 3.057911, 14.294507], [0.040439, 3.058507, 22.368294], [1.141406, 1.700416, 24.171815], [1.163398, 1.673772, 32.548662], [1.164385, 1.672203, 40.820154], [3.998706, 1.172836, 24.861796], [4.000398, 1.163228, 33.072083], [4.001115, 1.164998, 41.350614], [4.017931, 1.208984, 0.425114], [1.637098, 4.483428, 24.207745], [1.673602, 4.510772, 32.548662], [1.672393, 4.508611, 40.821299], [4.502035, 4.010499, 24.84183], [4.510602, 4.000228, 33.072083], [4.50723, 4.00091, 41.351409], [4.478108, 4.022739, 0.423775], [0.377004, 0.092991, 26.600014], [0.340599, 0.075972, 34.879888], [0.348827, 0.079037, 43.156066], [2.467839, 2.91576, 26.600308], [2.496401, 2.912972, 34.879888], [2.486025, 2.912051, 43.155898], [1.16781, 1.673074, 28.946801], [1.163398, 1.673772, 37.211112], [1.177587, 1.664923, 45.506924], [4.012626, 1.176533, 28.400596], [4.000398, 1.163228, 36.687692], [4.006354, 1.173038, 44.94241], [1.670395, 4.508772, 28.942161], [1.673602, 4.510772, 37.211112], [1.66526, 4.497576, 45.501301], [4.498072, 4.016686, 28.392911], [4.510602, 4.000228, 36.687692], [4.501582, 4.005922, 44.940837], [5.249267, 5.529701, 22.508554], [5.331525, 5.597288, 30.738284], [5.333401, 5.598028, 39.018918], [5.292861, 5.580233, 47.280718], [3.181826, 2.762765, 30.738689], [3.177599, 2.761028, 39.018918], [3.217081, 2.753107, 47.298772], [-0.017763, 0.014956, 24.52673], [0.0, 0.0, 32.810372], [0.001668, -0.001024, 41.095304], [2.851376, 2.84045, 24.527799], [2.837, 2.837, 32.810372], [2.835291, 2.836094, 41.085744], [2.813363, 2.841321, -0.040786], [0.006124, 0.002245, 28.669489], [0.0, 0.0, 36.949403], [-0.008641, 0.002209, 45.245756], [2.833554, 2.836113, 28.670205], [2.837, 2.837, 36.949403], [2.84025, 2.837591, 45.211688], [2.867477, 5.510911, 26.623265], [2.856806, 5.525801, 34.879888], [2.856945, 5.524049, 43.154461], [5.646041, 2.685314, 26.615291], [5.654194, 2.688801, 34.879888], [5.650212, 2.683707, 43.154739], [2.788088, 0.17701, 22.39258], [2.81826, 0.148993, 30.745781], [2.817194, 0.148199, 39.018918], [2.804694, 0.153527, 47.281762], [0.020353, 2.987516, 30.74644], [0.019806, 2.985199, 39.018918], [0.035198, 3.008518, 47.286063]]}}, "run_times": ["r²SCAN relaxation of a strained layer in the DFT code, 4 runs (20 atoms): 43 to 97 s each on 16 vCPUs (Intel Xeon).", "r²SCAN bands and permittivity of a strained layer in the DFT code, 2 runs (20 atoms): 95 to 104 s each on 16 vCPUs (AMD EPYC, Intel Xeon).", "r²SCAN, HSE06, dielectric-dependent hybrid and spin–orbit levels of a strained layer in the DFT code, 2 runs (20 atoms): 176 to 215 s each on 16 vCPUs (AMD EPYC, Intel Xeon).", "r²SCAN relaxation of the superlattice (120 atoms): 266 s on 16 vCPUs (AMD EPYC)."]}